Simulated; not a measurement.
{"formula": "Sr2CaP4", "space_group": "Fdd2", "property": "relaxed structure and formation energy", "method": {"name": "r²SCAN+rVV10", "program": "dft", "known_error": "On compounds with a large volume per atom in our tests, it missed measured formation enthalpies by 0.06 eV per atom and volumes by 1.7% on average. Its competing phases and elements may have used any of our builds. Put on one zero, their energies agreed within 0.13 meV per atom in nine of ten, but about one magnetic run in fifty ended in another state."}, "notes": ["A learned potential took the relaxation's first steps, and DFT finished it. No distortion of lower symmetry was looked for, except any that an order of spins or orbitals brings, so the crystal may be unstable against one.", "The hull is built from a list of measured and predicted phases of these elements, in the same method. Most of those were relaxed by a learned potential and then loosely by DFT, which in a few left the potential's cell as it was.", "A label such as P1 counts that element's sites, in the structure's order.", "The formation energy is relative to fcc Sr (ferromagnetic in r²SCAN+rVV10, unlike the real metal; the moments lower that metal by about 8 meV per Sr atom), fcc Ca and black P (measured enthalpies usually start from red P or else from white P, which lies higher).", "Our list of phases has no other structure of this formula, so none was compared."], "caution": "Some of these results are doubtful; see the notes after them.", "values": {"formation_energy_eV_per_atom": -1.147, "energy_above_hull_meV_per_atom": 14, "cohesive_energy_eV_per_atom": 4.05, "band_gap_eV": 1.07, "gap_is_direct": false, "least_direct_gap_eV": 1.19, "density_g_per_cm3": 3.27, "volume_Å3_per_atom": 24.63, "magnetic_order": "none", "dimensions_of_bonding": 3, "is_polar": true, "nearest_neighbours_Å": {"P–P": 2.23, "Ca–P": 2.89, "Sr–P": 3.07}, "neighbours": {"Sr": "8 P at 3.07 to 3.18 Å", "Ca": "8 P at 2.89 to 3.27 Å", "P1": "2 P at 2.23 and 2.27 Å (119° apart), 2 Ca at 3.02 and 3.05 Å and 4 Sr at 3.07 to 3.18 Å", "P2": "1 P at 2.23 Å, 2 Ca at 2.89 and 3.27 Å and 4 Sr (2 at 3.07, 1 at 3.11 and 1 at 3.12 Å)"}, "shortest_distances_of_other_pairs_Å": {"Sr–Sr": 3.97}, "lowest_mixture_of_other_formulas": [{"formula": "Sr3P4", "space_group": "Fdd2", "share_of_atoms": 0.667, "formation_energy_eV_per_atom": -1.16, "structure_is_from": "the Materials Project"}, {"formula": "Ca5P8", "space_group": "C2/m", "share_of_atoms": 0.206, "formation_energy_eV_per_atom": -1.089, "structure_is_from": "the Materials Project"}, {"formula": "CaP", "space_group": "P-62m", "share_of_atoms": 0.127, "formation_energy_eV_per_atom": -1.288, "structure_is_from": "the Materials Project"}], "energy_above_that_mixture_meV_per_atom": 14}, "structure": {"cell": {"a": 14.197, "b": 17.255, "c": 5.632}, "sites": [["Sr", "16b", 0.0023, 0.1688, 0], ["Ca", "8a", 0, 0, 0.4885], ["P", "16b", 0.0799, 0.4991, 0.4914], ["P", "16b", 0.0958, 0.1724, 0.5006]], "relaxed_in": "r²SCAN+rVV10", "before_relaxation": {"source": "a calculated one, made by putting other elements into a structure from the Materials Project or the Crystallography Open Database and relaxing it with the learned potential PET-OMat", "space_group": "Fdd2", "cell": {"a": 14.352, "b": 17.413, "c": 5.68}, "sites": [["Sr", "16b", 0.0015, 0.1686, 0], ["Ca", "8a", 0, 0, 0.4856], ["P", "16b", 0.0791, 0.4989, 0.4906], ["P", "16b", 0.0966, 0.1732, 0.4991]]}}, "notes_on_the_results": {"notes": ["Through its 8 P, Sr shares faces with 4 Sr and 3 Ca, edges with 3 Sr and 2 Ca, and corners with 6 Sr and 2 Ca. Through its 8 P, Ca shares faces with 6 Sr, edges with 4 Sr and 2 Ca, and corners with 4 Sr and 4 Ca.", "No moments survive from a start with parallel spins.", "The band gap is indirect, from a point near k = (0, 0, 0.49) to Γ. The least direct gap lies at Γ. Here k is in the reciprocal axes of the conventional cell.", "At its size, the gap in r²SCAN+rVV10 is typically 20 to 40% too narrow, by our tests, and can be under half the real one."]}, "run_times": {"relaxation_and_ground_state": ["The learned potential PET-MAD, first guess at the structure, which DFT may not use (14 atoms): 12 s on 4 vCPUs (AMD EPYC).", "r²SCAN+rVV10 single point (14 atoms, 24 k-points, spin-polarised): 19 s on 4 vCPUs (AMD EPYC).", "r²SCAN+rVV10 single point (14 atoms, 160 k-points): 13 s on 16 vCPUs (AMD EPYC).", "r²SCAN+rVV10 relaxation (14 atoms, 24 k-points, 5 steps): 20 s on 4 vCPUs (AMD EPYC).", "r²SCAN+rVV10 single point with band energies (14 atoms, 24 k-points, bands at 45 k-points): 9 s on 16 vCPUs (AMD EPYC).", "r²SCAN+rVV10 single point with band energies (14 atoms, 24 k-points, bands at 11 k-points): 14 s on 4 vCPUs (AMD EPYC).", "Together these used 10 vCPU-minutes."]}}